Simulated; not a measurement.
{"formula": "Mg2AsH", "space_group": "P2_1/m", "property": "band gap", "method": {"name": "HSE06, without phonons or spin–orbit coupling, but for the values that name the coupling", "program": "dft", "known_error": "In our tests on 150 semiconductors to which it gave 1 to 4 eV, HSE06 missed the measured gap by 0.3 eV on average, and was up to about 1 eV too narrow in ionic ones."}, "notes": ["HSE06's band edges were sought on its k-mesh, at points where the ground state's bands lie at or near their edges, and where its own levels pointed to a narrower gap. So a place that symmetry doesn't fix is usually taken from those bands, and is only rough.", "In our tests on 16 gaps under 4 eV, HSE06 with the coupling was 0.2 eV narrower than measured on average, and it can be 1 eV narrower in an ionic crystal.", "Coordinates of k are in the reciprocal axes of the conventional cell."], "caution": "The crystal's structure or ground state is in some doubt; see the notes after the results.", "structure": {"cell": {"a": 6.194, "b": 4.147, "c": 7.052, "beta": 111.04}, "sites": [["Mg", "2e", 0.1741, 0.25, 0.1636], ["Mg", "2e", 0.7796, 0.25, 0.3755], ["As", "2e", 0.058, 0.25, 0.7659], ["H", "2e", 0.474, 0.25, 0.3246]], "relaxed_in": "r²SCAN", "starting_structure": "a calculated one from the Alexandria database"}, "values": {"band_gap_eV": 2.57, "gap_type": "indirect", "valence_top_at": "Γ", "conduction_bottom_at": "near k = (0, 0.45, 0.5)", "least_direct_gap_eV": 2.67, "least_direct_gap_at": "near k = (0.39, 0, −0.07)", "band_gap_with_spin_orbit_eV": 2.51}, "ground_state": {"method": "r²SCAN", "program": "dft", "energy_above_hull_meV_per_atom": 68, "band_gap_eV": 2.28, "magnetic_order": "none"}, "notes_on_the_results": {"notes": ["The gap with spin–orbit coupling is HSE06's, less the 0.06 eV that the coupling takes from the gap in r²SCAN on this structure.", "The remaining notes are on the crystal's structure and ground state.", "The crystal's relaxation moved far from the starting structure."]}, "run_times": {"this_property": ["HSE06 single point with band energies (8 atoms, 54 k-points, bands at 5 k-points): 14 s on 16 vCPUs (Intel Xeon).", "r²SCAN+SOC single point with band energies (8 atoms, 54 k-points, with a search for the band edges over many further k-points): 9 s on 16 vCPUs (Intel Xeon).", "Together these used 6.1 vCPU-minutes.", "Of these, the runs added for a study of the band edges with spin–orbit coupling (methods run: r²SCAN+SOC) used 2.4 vCPU-minutes.", "A calculation may also rest on runs that weren't added for it."]}}